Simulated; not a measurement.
{"formula": "V2FeRh", "space_group": "Pmma", "property": "orbital make-up of the electronic states", "method": {"name": "r²SCAN, with Löwdin's projections of the states", "program": "our DFT code", "known_error": "In our tests on 61 crystals, our DFT code and VASP agreed within 0.05 eV on a centre and 1 point on a share nine times in ten, but another choice of orbitals often changes a share by 10 to 60% of itself, and typically moves a centre by 0.1 eV, or by 0.3 for an early metal's d and 0.7 for a metal's p."}, "notes": ["Our DFT code projects the states on free atoms' orbitals, made orthogonal by Löwdin's method, and our own script averages over energy, so counts and shares are approximate.", "A shell's centre is the mean energy of the middle 80% of its filled states, over all its element's atoms, and its marks are the means around their 10% and 90% points. Its count includes its share of the bonds, so a formally empty shell has one too.", "Energies are from the Fermi level, and states are counted down to −12 eV, or −17 for V 3d. A shell may have gaps between its marks, so its centre is a mean and needn't be a level. Weight in a distant band can pull a mark far out, and the centre too.", "Densities of states are of both spins, and are converged to about 5%, except beside narrow peaks and in dips. Those at the Fermi level are averaged over about 0.1 eV, so beside a steep edge they take in its tail.", "The rest of the states lies in shells that aren't named, such as most elements' outer s, or in no orbital, as between the atoms. Most metals' empty p shells aren't projected on, so their neighbours' counts and shares take in part of that weight.", "The remaining notes are on the crystal's structure and ground state.", "r²SCAN puts the magnetic metals Cr, Fe and Co too low in energy beside many of their compounds, so one that has been made can seem unstable, most of all where that element is among its competing phases.", "r²SCAN can give a metal moments that are too large, or that the real one lacks, and can choose the wrong order."], "caution": "The crystal's structure or ground state is in some doubt; see the notes after the results.", "values": {"filled_shells": {"V 3d": {"electrons_per_atom": 3.9, "centre_eV": -2.31, "lower_mark_eV": -4.6, "upper_mark_eV": -0.4}, "Fe 3d": {"electrons_per_atom": 6.7, "centre_eV": -3.1, "lower_mark_eV": -4.5, "upper_mark_eV": -1.3}, "Rh 4d": {"electrons_per_atom": 8.3, "centre_eV": -3.47, "lower_mark_eV": -5.1, "upper_mark_eV": -1.5}}, "states_at_the_fermi_level_per_eV_per_atom": 0.83, "mean_states_per_eV_per_atom_in_ranges_from_the_fermi_level": {"−1.5 to 0 eV": 0.8, "−0.3 to 0 eV": 0.77, "0 to 0.3 eV": 1.09, "0 to 1.5 eV": 1.46}, "shares_at_the_fermi_level_percent": {"V 3d": 65, "Fe 3d": 13, "Rh 4d": 12, "the rest": 10}, "states_at_the_fermi_level_per_eV_per_atom_of_its_element": {"V 3d": 1.07, "Fe 3d": 0.44, "Rh 4d": 0.41}}, "structure": {"cell": {"a": 4.296, "b": 2.875, "c": 8.595}, "sites": [["V", "2e", 0.25, 0, 0.1228], ["V", "2e", 0.25, 0, 0.6494], ["Fe", "2f", 0.25, 0.5, 0.8826], ["Rh", "2f", 0.25, 0.5, 0.3899]], "relaxed_in": "r²SCAN", "starting_structure": "a calculated one from the Alexandria database"}, "ground_state": {"method": "r²SCAN", "program": "our DFT code", "energy_above_hull_meV_per_atom": 124, "magnetic_order": "antiferromagnetic", "kind_of_order_is_decided_in_this_method": false}, "notes_on_the_results": {"notes": ["Within 1.5 eV of the Fermi level the density of states, per eV and atom and averaged over about 0.1 eV, is highest (1.86) at +0.95 eV. Within 1.5 eV of the Fermi level it is lowest (0.58) at −0.90 eV.", "The remaining notes are on the crystal's structure and ground state.", "The crystal's relaxation moved far from the starting structure.", "The magnetic order is undecided, since the lowest states are too close to rank with confidence."]}, "run_times": {"this_property": ["Our DFT code, r²SCAN single point with density of states (16 atoms, 288 k-points, 1,380-point k-mesh for the density of states, spin-polarised): 3.2 min on 16 vCPUs (Intel Xeon)."]}}